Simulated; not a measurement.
{"title": "Electromigration barriers: the Rh adatom on RhSi(100)", "crystal": {"formula": "RhSi", "structure": "B20", "space group": "P2_13 (198)", "r²SCAN conventional cell's edges in Å, and its angles": [4.683, 4.683, 4.683, 90.0, 90.0, 90.0]}, "face": "An ideal cut, bare and relaxed, with no search for a reconstruction or segregation. It has Rh and Si outermost. Of this plane's 2 ideal cuts it's the lowest in r²SCAN, at the exact composition. Of the 5 densest lattice planes that were compared, this has the lowest r²SCAN surface energy, as the mean of a cut's two sides. Those cuts are all between whole layers. A face with only part of its top layer wasn't among them, and can be lower.", "method": "Plane-wave PAW DFT, in a periodic slab of 80 atoms, 7.8 Å thick, with its lowest layers held, about 15 Å of vacuum and a dipole correction, at the perfect crystal's lattice at 0 K, with no spin–orbit coupling or zero-point energy. The learned potential PET-MAD proposed the starting structures, and gives none of the values. Structures and vibrations are r²SCAN's, without spin, with 0.25 eV of Gaussian smearing and k-points about 0.21 Å⁻¹ apart. Energies are single points on an interpolated mesh that is twice as fine, extrapolated from 0.15 eV of smearing to none, each with a search for lower electronic and magnetic states at 0.30 Å⁻¹. PBEsol and RPBE take those structures, scaled to their own volumes of the crystal. The smooth cutoff's middle is 450 eV in r²SCAN and 360 eV in the others. The vibrations of form 2, the saddle of hop 8 and the saddle of hop 12 were run separately, in 24 minutes on an H100, and aren't among its listed runs.", "lab_check": "This method missed its lab check. The main method differed from 11 measured barriers of a metal's own adatom, on faces of Al, Cu, Ir, Rh and W, by 22% on average (9 too high), and gave no value for 1 more. Our limit for passing is 20%. Vacancies, formation energies and compounds' faces are unchecked.", "our_tests": "In r²SCAN, on pure metals, larger slabs moved 47 defects' easiest barriers on average by 5% of their mean size (0.29 eV at most, and 8 by over 10%), their formation energies by 10% (0.22 eV, and 22), and 39 activation energies by 4% (0.28 eV, and 7). Denser k-points moved barriers and activation energies by under 1% on average, and δD's prefactor by up to twofold. Compounds' faces weren't tested so. A search can miss a lower form or route. ", "about": "As this defect travels it carries 1 Rh atom with it. A migration barrier is the highest saddle of the lowest route found on which the defect advances without end, over the lowest form that has the same atoms, which needn't lie on that route. How much it carries depends on its number too, so the activation energy adds its formation energy, with atoms taken from or given to the bulk. That is an effective energy at 300 °C, with the chemical potentials that the bulk's single defects set at the exact composition. δD is its number per area in equilibrium, with its vibrations' entropy, times its diffusion coefficient and an atom's volume, on a terrace with no steps or thermal expansion. Neither δD nor the activation energy is given where it forms for under 0.15 eV in this slab, since a face with so cheap a defect wouldn't stay as it was cut. Rates are from classical harmonic transition-state theory, with the forms in equilibrium with each other, and are poor for barriers under about 0.15 eV. All methods use r²SCAN's vibrations of all the free atoms, in which any mode under 0.8 THz counts as that, but for a saddle's unstable one. Diffusion is that of a walk on the listed hops. A hop with no prefactor of its own takes that of r²SCAN's limiting one, and a form with no vibrations of its own takes the entropy of r²SCAN's lowest. The walk's count of parallel paths can be threefold off. The temperatures stand for a working chip, an accelerated test and the hottest step in making its wiring, at zero pressure. The current's force isn't calculated here. Lengths are in Å, volumes in Å³, charges in e and moments in μB. Bader charges are rough, and are left out where the program found their basins unstable.", "search": {"about": "The potential tried the extra atom's hops, alone and in exchange with a neighbour. The defect could have at most two further misplaced atoms or empty sites, within about 5 Å, and no deeper than 1.6 Å. It sought no saddle over 7 eV. r²SCAN screened the likely hops by single points, and refined the lowest routes by climbing-image elastic bands.", "on the potential": {"forms": 16, "elastic bands": 391}, "in r²SCAN": {"single points": 33, "relaxations": 10, "elastic bands": 17}}, "effective formation energy of its lowest form, eV": {"RPBE": 1.0}, "supercell": [[4.6829, -9.3657, 0.0], [9.3657, 4.6829, 0.0], [0.0, 0.0, 23.0]], "top layers of the clean face, in r²SCAN": {"Si": {"mean Bader charge": 0.7}, "Rh": {"mean Bader charge": -0.8}}, "forms, with energies over each method's lowest": [{"form": 1, "energy, eV": {"r²SCAN": 0.0, "PBEsol": 0.0, "RPBE": 0.0}, "in r²SCAN": {"parts": [{"part": "Rh adatom", "height over the top": 1.2, "straight beneath": "Rh, 4.3 down", "neighbours": {"Si": "1 at 2.24, 1 at 2.26", "Rh": "1 at 2.71, 1 at 2.72"}, "Bader charge": -0.84}], "structure": {"elements, in order": "Si15Rh15Si25Rh26", "positions": [[6.2845, -6.2844, 6.5252], [3.0813, 0.7398, 7.387], [5.4227, -7.7641, 8.8667], [6.2845, -1.6016, 6.5252], [7.7642, -3.9431, 7.387], [5.4227, -3.0813, 8.8667], [6.2845, 3.0813, 6.5252], [7.7642, 0.7398, 7.387], [5.4227, 1.6016, 8.8667], [10.9673, -1.6016, 6.5252], [12.447, -3.9431, 7.387], [10.1055, -3.0813, 8.8667], [1.6016, -1.6016, 6.5252], [3.0813, -3.9431, 7.387], [10.1055, 1.6016, 8.8667], [5.3975, -8.6511, 6.5], [8.6511, -6.3097, 7.4122], [6.3097, -5.3975, 8.8414], [5.3975, -3.9683, 6.5], [8.6511, -1.6269, 7.4122], [6.3097, -0.7147, 8.8414], [5.3975, 0.7146, 6.5], [8.6511, 3.056, 7.4122], [10.9925, -5.3975, 8.8414], [10.0803, -3.9683, 6.5], [3.9682, -6.3097, 7.4122], [10.9925, -0.7147, 8.8414], [10.0803, 0.7146, 6.5], [3.9682, -1.6269, 7.4122], [1.6268, -0.7147, 8.8414], [8.635, -5.416, 9.6779], [6.2836, -6.2516, 11.1945], [3.1029, 0.7628, 12.0506], [5.4742, -7.6751, 13.5459], [8.5948, -5.3366, 14.2723], [8.6329, -0.7288, 9.6739], [6.2904, -1.5813, 11.1985], [7.7682, -3.93, 12.0558], [5.4618, -3.0751, 13.6353], [8.608, -0.6642, 14.2515], [8.6331, 3.9512, 9.6947], [6.2873, 3.1067, 11.211], [7.7632, 0.7533, 12.0583], [5.4431, 1.5852, 13.6311], [8.4816, 3.925, 14.3931], [3.9492, -5.414, 9.6749], [10.9681, -1.5744, 11.1972], [12.441, -3.9218, 12.1067], [10.1425, -3.0664, 13.6129], [3.9033, -5.3293, 14.2853], [3.9514, -0.7353, 9.6778], [1.5835, -1.593, 11.1848], [3.087, -3.9109, 12.0614], [10.1391, 1.6298, 13.6237], [3.9385, -0.6605, 14.2662], [7.7285, -7.7535, 9.7296], [5.3769, -8.6009, 11.2042], [8.6418, -6.2789, 12.0085], [6.2792, -5.3801, 13.483], [7.8227, -7.7352, 14.3096], [7.7341, -3.0682, 9.7219], [5.4047, -3.9383, 11.1747], [8.6528, -1.593, 12.0], [6.2717, -0.7156, 13.4801], [7.829, -3.0478, 14.2826], [7.7305, 1.6277, 9.7299], [5.4068, 0.7536, 11.176], [8.6349, 3.1031, 12.0594], [10.9237, -5.4133, 13.5007], [7.7907, 1.5963, 14.3001], [12.4151, -3.0674, 9.7326], [10.0865, -3.9418, 11.1888], [3.9519, -6.254, 12.0139], [10.9496, -0.6718, 13.4609], [12.4068, -2.9968, 14.3116], [3.048, -3.0687, 9.722], [10.068, 0.7613, 11.1751], [3.9894, -1.5982, 11.9962], [1.6883, -0.7037, 13.4028], [3.1442, -3.0469, 14.2946], [0.5409, 0.577, 15.492]]}}}, {"form": 2, "energy, eV": {"r²SCAN": 0.08, "PBEsol": 0.09, "RPBE": 0.07}, "in r²SCAN": {"parts": [{"part": "Rh adatom", "height over the top": 1.23, "straight beneath": "no atom", "neighbours": {"Si": "1 at 2.25, 1 at 2.27", "Rh": "1 at 2.74, 1 at 2.77, 1 at 2.97"}}], "its vibrations' entropy over form 1's, in k": 0.5, "its share of these defects at 300 °C": 0.24}}, {"form": 3, "energy, eV": {"r²SCAN": 0.39, "PBEsol": 0.53, "RPBE": 0.41}, "in r²SCAN": {"parts": [{"part": "Rh adatom", "height over the top": 1.31, "straight beneath": "no atom", "neighbours": {"Si": "1 at 2.19, 1 at 2.27", "Rh": "1 at 2.65"}}], "other atoms far off any site, with that distance": [["Si", 1.03]]}}, {"form": 4, "energy, eV": {"r²SCAN": 0.86, "PBEsol": 0.81, "RPBE": 0.86}, "in r²SCAN": {"parts": [{"part": "Rh on Si's site", "site's depth under the top": 0.0}, {"part": "Si adatom", "height over the top": 1.47, "straight beneath": "no atom", "neighbours": {"Rh": "1 at 2.23, 2 at 2.39"}}], "the parts' distances from each other, from an antisite's lattice site": [2.11]}}, {"form": 5, "energy, eV": {"r²SCAN": 0.93, "PBEsol": 0.87, "RPBE": 0.91}, "in r²SCAN": {"parts": [{"part": "Rh on Si's site", "site's depth under the top": 0.0}, {"part": "Si adatom", "height over the top": 1.47, "straight beneath": "no atom", "neighbours": {"Rh": "1 at 2.24, 1 at 2.37, 1 at 2.40"}}], "the parts' distances from each other, from an antisite's lattice site": [2.16]}}, {"form": 6, "energy, eV": {"r²SCAN": 1.17, "PBEsol": 1.18, "RPBE": 1.05}, "in r²SCAN": {"parts": [{"part": "Rh adatom", "height over the top": 1.59, "straight beneath": "no atom", "neighbours": {"Si": "1 at 2.16", "Rh": "1 at 2.63, 1 at 2.82, 1 at 2.90"}}]}}, {"form": 7, "energy, eV": {"r²SCAN": 1.23, "PBEsol": 1.34, "RPBE": 1.19}, "in r²SCAN": {"parts": [{"part": "Rh adatom", "height over the top": 1.03, "straight beneath": "no atom", "neighbours": {"Si": "1 at 2.31, 1 at 2.43", "Rh": "1 at 2.49, 1 at 2.60"}}], "other atoms far off any site, with that distance": [["Rh", 0.92], ["Si", 0.62]]}}, {"form": 8, "energy, eV": {"r²SCAN": 1.29, "PBEsol": 1.42, "RPBE": 1.21}, "in r²SCAN": {"parts": [{"part": "Rh adatom", "height over the top": 1.67, "straight beneath": "no atom", "neighbours": {"Si": "1 at 2.31, 1 at 2.35", "Rh": "1 at 2.68, 1 at 2.73"}}], "other atoms far off any site, with that distance": [["Si", 1.23]]}}], "hops, with energies likewise": [{"hop": 1, "from form": 2, "to form": 3, "moves": ["Si goes 1.04 Å, from Si's site to off the sites"], "saddle, eV": {"r²SCAN": 0.39, "PBEsol": 0.5, "RPBE": 0.39}}, {"hop": 2, "from form": 2, "to form": 1, "moves": ["Rh goes 2.12 Å"], "saddle, eV": {"r²SCAN": 0.78, "PBEsol": 0.75, "RPBE": 0.72}}, {"hop": 3, "from form": 5, "to form": 4, "moves": ["Si goes 1.21 Å"], "saddle, eV": {"r²SCAN": 1.03, "PBEsol": 0.96, "RPBE": 1.0}}, {"hop": 4, "from form": 1, "to form": 2, "moves": ["Rh goes 2.56 Å"], "saddle, eV": {"r²SCAN": 1.1, "PBEsol": 1.07, "RPBE": 0.97}, "r²SCAN Vineyard prefactor from form 1, THz": 120.0}, {"hop": 5, "from form": 5, "to form": 2, "moves": ["Rh goes 2.11 Å, from Si's site to off the sites", "Si goes 2.07 Å, from off the sites to Si's site"], "saddle, eV": {"r²SCAN": 1.22, "PBEsol": 1.2, "RPBE": 1.17}}, {"hop": 6, "from form": 2, "to form": 7, "moves": ["Rh goes 1.58 Å"], "saddle, eV": {"r²SCAN": 1.25, "PBEsol": 1.33, "RPBE": 1.19}}, {"hop": 7, "from form": 1, "to form": 8, "moves": ["Rh goes 2.01 Å", "Si goes 1.32 Å, from Si's site to off the sites"], "saddle, eV": {"r²SCAN": 1.32, "PBEsol": 1.34, "RPBE": 1.21}}, {"hop": 8, "from form": 6, "to form": 2, "moves": ["Rh goes 2.46 Å"], "saddle, eV": {"r²SCAN": 1.39, "PBEsol": 1.33, "RPBE": 1.26}, "r²SCAN Vineyard prefactor from form 1, THz": 34.0}, {"hop": 9, "from form": 8, "to form": 6, "moves": ["Si goes 1.22 Å, from off the sites to Si's site"], "saddle, eV": {"r²SCAN": 1.39, "PBEsol": 1.41, "RPBE": 1.26}}, {"hop": 10, "from form": 2, "to form": 6, "moves": ["Rh goes 2.98 Å"], "saddle, eV": {"r²SCAN": 1.62, "PBEsol": 1.66, "RPBE": 1.42}, "r²SCAN Vineyard prefactor from form 1, THz": 5.0}, {"hop": 11, "from form": 1, "to form": 6, "moves": ["Rh goes 2.88 Å"], "saddle, eV": {"r²SCAN": 1.64, "PBEsol": 1.68, "RPBE": 1.42}, "r²SCAN Vineyard prefactor from form 1, THz": 7.2}, {"hop": 12, "from form": 7, "to form": 4, "moves": ["Si goes 1.86 Å, from Si's site to off the sites", "Rh goes 1.57 Å, from off the sites to Si's site", "Rh goes 1.39 Å, from off the sites to Rh's site"], "saddle, eV": {"r²SCAN": 1.71, "PBEsol": 1.8, "RPBE": 1.62}, "r²SCAN Vineyard prefactor from form 1, THz": 34.0}], "directions": {"along [001]": {"the hops in one period of r²SCAN's route, each in some orientation and sense": [4, 2], "limiting hop": {"r²SCAN": 4, "PBEsol": 4, "RPBE": 4}, "migration barrier, eV": {"r²SCAN": 1.1, "PBEsol": 1.07, "RPBE": 0.97, "spread": "0.12 eV, or 12% of their mean size"}, "activation energy, with its formation, eV": {"r²SCAN": 2.24, "PBEsol": 2.35, "RPBE": 1.97, "spread": "0.38 eV, or 17% of their mean size"}, "rates": {"r²SCAN unstable mode, i THz": 3.3, "r²SCAN Vineyard prefactor from form 1, in the fixed cell, THz": 120.0, "log10 of the passages over one such saddle each way, per second, over the number of defects in the lowest form": {"100 °C": {"r²SCAN": -0.7, "PBEsol": -0.4, "RPBE": 0.9, "spread": 1.6}, "300 °C": {"r²SCAN": 4.4, "PBEsol": 4.7, "RPBE": 5.5, "spread": 1.1}, "400 °C": {"r²SCAN": 5.9, "PBEsol": 6.1, "RPBE": 6.8, "spread": 0.9}}}, "log10 of the defect's own diffusion coefficient at 300 °C, in cm²/s": {"r²SCAN": -10.3, "PBEsol": -10.1, "RPBE": -9.3}, "log10 of δD, in cm³/s": {"100 °C": {"r²SCAN": -39.5, "PBEsol": -41.0, "RPBE": -35.8, "spread": 5.2}, "300 °C": {"r²SCAN": -28.9, "PBEsol": -29.9, "RPBE": -26.5, "spread": 3.4}, "400 °C": {"r²SCAN": -26.0, "PBEsol": -26.8, "RPBE": -24.0, "spread": 2.8}}, "limiting saddle, in r²SCAN": {"moving atoms": [{"element": "Rh", "off the straight line": 0.17, "neighbours": {"Si": "1 at 2.15, 1 at 2.82, 1 at 2.83", "Rh": "1 at 2.51"}, "Bader charge": -0.63}], "structure": {"elements, in order": "Si15Rh15Si25Rh26", "positions": [[6.2845, -6.2844, 6.5252], [3.0813, 0.7398, 7.387], [5.4227, -7.7641, 8.8667], [6.2845, -1.6016, 6.5252], [7.7642, -3.9431, 7.387], [5.4227, -3.0813, 8.8667], [6.2845, 3.0813, 6.5252], [7.7642, 0.7398, 7.387], [5.4227, 1.6016, 8.8667], [10.9673, -1.6016, 6.5252], [12.447, -3.9431, 7.387], [10.1055, -3.0813, 8.8667], [1.6016, -1.6016, 6.5252], [3.0813, -3.9431, 7.387], [10.1055, 1.6016, 8.8667], [5.3975, -8.6511, 6.5], [8.6511, -6.3097, 7.4122], [6.3097, -5.3975, 8.8414], [5.3975, -3.9683, 6.5], [8.6511, -1.6269, 7.4122], [6.3097, -0.7147, 8.8414], [5.3975, 0.7146, 6.5], [8.6511, 3.056, 7.4122], [10.9925, -5.3975, 8.8414], [10.0803, -3.9683, 6.5], [3.9682, -6.3097, 7.4122], [10.9925, -0.7147, 8.8414], [10.0803, 0.7146, 6.5], [3.9682, -1.6269, 7.4122], [1.6268, -0.7147, 8.8414], [8.6286, -5.4093, 9.6766], [6.2478, -6.2838, 11.2219], [3.1335, 0.7945, 12.0143], [5.4435, -7.8572, 13.7737], [8.5317, -5.3426, 14.2785], [8.6367, -0.7259, 9.679], [6.3111, -1.5811, 11.1853], [7.7498, -3.945, 12.0612], [5.4518, -3.0992, 13.6061], [8.5985, -0.6476, 14.2717], [8.6265, 3.9496, 9.6986], [6.2871, 3.1183, 11.2126], [7.7709, 0.773, 12.0831], [5.4367, 1.5734, 13.6039], [8.2701, 3.9884, 14.438], [3.9477, -5.4248, 9.6874], [10.9672, -1.5565, 11.2241], [12.4368, -3.9244, 12.1053], [10.1178, -3.0304, 13.6049], [3.8929, -5.3022, 14.2799], [3.9542, -0.7405, 9.6754], [1.555, -1.6146, 11.1338], [3.0597, -3.8983, 12.0706], [10.124, 1.7498, 13.8428], [3.9895, -0.6543, 14.25], [7.7311, -7.7498, 9.7255], [5.3267, -8.6075, 11.1704], [8.6148, -6.272, 12.005], [6.2252, -5.4425, 13.519], [7.8319, -7.7502, 14.3207], [7.7296, -3.0615, 9.7269], [5.4069, -3.9706, 11.1865], [8.6594, -1.5894, 12.026], [6.2872, -0.7228, 13.4667], [7.7863, -3.0628, 14.2809], [7.7294, 1.6358, 9.7333], [5.4184, 0.7643, 11.1764], [8.6377, 3.0994, 12.1032], [10.8467, -5.3989, 13.4961], [7.7419, 1.6059, 14.3427], [12.4035, -3.0527, 9.7318], [10.0784, -3.9326, 11.1871], [3.9193, -6.2606, 12.0471], [10.936, -0.6176, 13.5175], [12.429, -3.0313, 14.3209], [3.0537, -3.0815, 9.7204], [10.0523, 0.7601, 11.1703], [4.037, -1.6291, 11.9728], [1.7807, -0.6535, 13.2676], [3.1349, -2.9772, 14.3169], [0.7419, -0.6933, 15.549]]}}}, "across [001]": {"the hops in one period of r²SCAN's route, each in some orientation and sense": [10, 8], "limiting hop": {"r²SCAN": 10, "PBEsol": 10, "RPBE": 10}, "migration barrier, eV": {"r²SCAN": 1.62, "PBEsol": 1.66, "RPBE": 1.42, "spread": "0.25 eV, or 16% of their mean size"}, "form 1 isn't on this route, whose barrier from its own lowest form is, in eV": {"r²SCAN": 1.54, "PBEsol": 1.58, "RPBE": 1.34}, "activation energy, with its formation, eV": {"r²SCAN": 2.77, "PBEsol": 2.94, "RPBE": 2.42, "spread": "0.53 eV, or 19% of their mean size"}, "rates": {"r²SCAN unstable mode, i THz": 2.2, "r²SCAN Vineyard prefactor from form 1, in the fixed cell, THz": 5.0, "log10 of the passages over one such saddle each way, per second, over the number of defects in the lowest form": {"100 °C": {"r²SCAN": -9.2, "PBEsol": -9.8, "RPBE": -6.4, "spread": 3.4}, "300 °C": {"r²SCAN": -1.5, "PBEsol": -1.9, "RPBE": 0.2, "spread": 2.1}, "400 °C": {"r²SCAN": 0.6, "PBEsol": 0.2, "RPBE": 2.1, "spread": 1.9}}}, "log10 of the defect's own diffusion coefficient at 300 °C, in cm²/s": {"r²SCAN": -15.9, "PBEsol": -16.3, "RPBE": -14.2}, "log10 of δD, in cm³/s": {"100 °C": {"r²SCAN": -47.6, "PBEsol": -50.0, "RPBE": -42.9, "spread": 7.1}, "300 °C": {"r²SCAN": -34.4, "PBEsol": -36.1, "RPBE": -31.5, "spread": 4.6}, "400 °C": {"r²SCAN": -30.8, "PBEsol": -32.2, "RPBE": -28.3, "spread": 3.9}}, "limiting saddle, in r²SCAN": {"moving atoms": [{"element": "Rh", "off the straight line": 0.43, "neighbours": {"Si": "1 at 2.13, 1 at 3.28", "Rh": "1 at 2.47"}, "Bader charge": -0.6}], "structure": {"elements, in order": "Si15Rh15Si25Rh26", "positions": [[6.2845, -6.2844, 6.5252], [3.0813, 0.7398, 7.387], [5.4227, -7.7641, 8.8667], [6.2845, -1.6016, 6.5252], [7.7642, -3.9431, 7.387], [5.4227, -3.0813, 8.8667], [6.2845, 3.0813, 6.5252], [7.7642, 0.7398, 7.387], [5.4227, 1.6016, 8.8667], [10.9673, -1.6016, 6.5252], [12.447, -3.9431, 7.387], [10.1055, -3.0813, 8.8667], [1.6016, -1.6016, 6.5252], [3.0813, -3.9431, 7.387], [10.1055, 1.6016, 8.8667], [5.3975, -8.6511, 6.5], [8.6511, -6.3097, 7.4122], [6.3097, -5.3975, 8.8414], [5.3975, -3.9683, 6.5], [8.6511, -1.6269, 7.4122], [6.3097, -0.7147, 8.8414], [5.3975, 0.7146, 6.5], [8.6511, 3.056, 7.4122], [10.9925, -5.3975, 8.8414], [10.0803, -3.9683, 6.5], [3.9682, -6.3097, 7.4122], [10.9925, -0.7147, 8.8414], [10.0803, 0.7146, 6.5], [3.9682, -1.6269, 7.4122], [1.6268, -0.7147, 8.8414], [8.63, -5.4143, 9.6746], [6.2749, -6.2671, 11.1992], [3.0612, 0.7712, 12.0521], [5.406, -7.719, 13.6972], [8.6224, -5.3216, 14.2391], [8.6394, -0.7344, 9.6795], [6.2834, -1.581, 11.2013], [7.7739, -3.9184, 12.0478], [5.4823, -3.0228, 13.6199], [8.6169, -0.6409, 14.268], [8.6347, 3.9524, 9.6749], [6.2771, 3.0851, 11.1744], [7.7654, 0.7426, 12.0509], [5.4376, 1.593, 13.6238], [8.5777, 3.9591, 14.2559], [3.9484, -5.4187, 9.6952], [10.9927, -1.5719, 11.2457], [12.4481, -3.9582, 12.0484], [10.1417, -3.1149, 13.605], [4.0558, -5.0788, 14.2429], [3.9479, -0.7323, 9.6728], [1.6001, -1.5674, 11.2033], [3.0615, -3.9209, 12.067], [10.1338, 1.6155, 13.6362], [3.9044, -0.5937, 14.2442], [7.7297, -7.7534, 9.7147], [5.3798, -8.6014, 11.1772], [8.6428, -6.2848, 11.9871], [6.3165, -5.3408, 13.4484], [7.7925, -7.6986, 14.282], [7.7312, -3.0641, 9.7282], [5.3755, -3.928, 11.1741], [8.6644, -1.584, 12.0188], [6.2716, -0.6997, 13.479], [7.8437, -3.0249, 14.2889], [7.7371, 1.6064, 9.7213], [5.3919, 0.7395, 11.1685], [8.6536, 3.0685, 11.9904], [10.9299, -5.4452, 13.435], [7.8064, 1.6162, 14.285], [12.4161, -3.0481, 9.7369], [10.0841, -3.9326, 11.1742], [3.9651, -6.2815, 12.0906], [10.9777, -0.714, 13.5549], [12.4091, -3.2303, 14.342], [3.0414, -3.067, 9.725], [10.0989, 0.7344, 11.1922], [3.9539, -1.5702, 12.0069], [1.5505, -0.6657, 13.4766], [3.1037, -2.9369, 14.2703], [-1.0321, 3.1711, 16.0153]]}}}}, "for reference, copper's adatom on (111), calculated alike": {"migration barrier, eV": {"r²SCAN": 0.05, "PBEsol": 0.05, "RPBE": 0.05}, "activation energy, with its formation, eV": {"r²SCAN": 0.94, "PBEsol": 0.99, "RPBE": 0.75}}, "run_times": ["r²SCAN relaxation of the crystal, and its stresses in each functional, in the DFT code (8 atoms): 77 s on 16 vCPUs (AMD EPYC).", "r²SCAN relaxation of the clean face in the DFT code (16 atoms): 21 s on 16 vCPUs (AMD EPYC).", "r²SCAN relaxation, 6 runs (80 to 81 atoms): 33 to 137 s each on 16 vCPUs (AMD EPYC, AMD EPYC 9755, Intel Xeon, Intel Xeon 6975P-C).", "r²SCAN single point, with a search for lower electronic states, in the DFT code, 4 runs (80 to 81 atoms): 19 to 27 s each on one H100.", "PBEsol single point, with a search for lower electronic states, in the DFT code, 16 runs (80 to 81 atoms): 110 to 451 s each on 16 vCPUs (AMD EPYC, AMD EPYC 9755, Intel Xeon, Intel Xeon 6975P-C).", "RPBE single point, with a search for lower electronic states, in the DFT code, 17 runs (80 to 81 atoms): 94 to 475 s each on 16 vCPUs (AMD EPYC, AMD EPYC 9755, Intel Xeon, Intel Xeon 6975P-C).", "r²SCAN vibrations in the DFT code (80 atoms): 110 s on one H100.", "search for forms and paths on a learned potential (81 atoms): 3,273 s on 16 vCPUs (AMD EPYC).", "r²SCAN single points on proposed structures in the DFT code, 4 runs (81 atoms): 16 to 33 s each on one H100.", "r²SCAN single points on proposed structures in the DFT code, 2 runs (81 atoms): 145 to 264 s each on 16 vCPUs (Intel Xeon, Intel Xeon 6975P-C).", "r²SCAN climbing-image elastic band in the DFT code, 6 runs (81 atoms): 631 to 2,055 s each on 16 vCPUs (Intel Xeon, Intel Xeon 6975P-C, Intel Xeon Platinum 8488C).", "r²SCAN climbing-image elastic band in the DFT code, 11 runs (81 atoms): 21 to 43 s each on one H100.", "r²SCAN relaxation, 5 runs (81 atoms): 11 to 16 s each on one H100.", "r²SCAN single point, with a search for lower electronic states, in the DFT code, 17 runs (81 atoms): 241 to 768 s each on 16 vCPUs (AMD EPYC, AMD EPYC 9755, Intel Xeon, Intel Xeon 6975P-C, Intel Xeon Platinum 8375C).", "r²SCAN vibrations, for some of the atoms, in the DFT code, 16 runs (81 atoms): 108 to 126 s each on one H100.", "PBEsol single point, with a search for lower electronic states, in the DFT code, 5 runs (81 atoms): 14 to 17 s each on one H100.", "RPBE single point, with a search for lower electronic states, in the DFT code, 4 runs (81 atoms): 16 to 20 s each on one H100."]}